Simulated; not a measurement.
{"formula": "PbWO3(SeO3)", "space_group": "P-1", "property": "refractive index and optical absorption", "method": {"name": "r²SCAN by independent particles, moved to HSE06's gap, without excitons, local fields, phonons or spin–orbit coupling", "program": "dft", "known_error": "In our tests on 54 crystals with direct gaps over 1.2 eV, it missed the refractive index measured below the gap by 3% on average, while Abbe numbers were about a quarter too high, and absorption near the edge was often only half the measured."}, "notes": ["If p, d or f levels of Pb and W form a band edge, spin–orbit coupling mixes them, which can brighten a weak or forbidden transition, though not one that parity forbids, and can shrink the spread between polarisations.", "The onsets share the error of HSE06's gap. In our tests on 25 oxides of early transition metals to which it gave 2 to 4 eV, HSE06 missed the measured gap, mostly an edge of absorption, by 0.4 eV on average, and was usually too wide.", "Coordinates of k are in the reciprocal axes of the conventional cell.", "The remaining notes are on the crystal's structure and ground state.", "The gap in r²SCAN is typically 20 to 30% too narrow, by our tests.", "With spin–orbit coupling a gap in r²SCAN is usually too narrow, so it needn't be nearer the real one than the gap without."], "caution": "Some of these results are doubtful; see the notes after them.", "structure": {"cell": {"a": 6.908, "b": 7.243, "c": 10.977, "alpha": 80.39, "beta": 79.71, "gamma": 90.06}, "sites": [["Pb", "2i", 0.1748, 0.2087, 0.1505], ["Pb", "2i", 0.2547, 0.3608, 0.4852], ["W", "2i", 0.3303, 0.0475, 0.7979], ["W", "2i", 0.3319, 0.5451, 0.8006], ["Se", "2i", 0.1143, 0.6915, 0.2189], ["Se", "2i", 0.2092, 0.8579, 0.534], ["O", "2i", 0.0174, 0.1103, 0.8047], ["O", "2i", 0.0242, 0.4784, 0.8207], ["O", "2i", 0.0302, 0.1752, 0.3938], ["O", "2i", 0.0685, 0.6314, 0.3788], ["O", "2i", 0.2344, 0.7886, 0.8221], ["O", "2i", 0.2934, 0.0305, 0.6056], ["O", "2i", 0.2994, 0.059, 0.9567], ["O", "2i", 0.3121, 0.6571, 0.6006], ["O", "2i", 0.3223, 0.4532, 0.9573], ["O", "2i", 0.3565, 0.3139, 0.732], ["O", "2i", 0.4134, 0.3891, 0.2455], ["O", "2i", 0.4182, 0.9964, 0.2383]], "relaxed_in": "r²SCAN", "starting_structure": "a calculated one from the Materials Cloud three-dimensional crystals database, as copied in the data set Massive Atomic Diversity"}, "values": {"refractive_index_at_long_wavelengths": 2.13, "electronic_permittivity": 4.54, "refractive_index_at_589_nm": 2.2, "refractive_index_at_589_nm_by_polarisation": {"at 31° from c": 2.16, "at 41° from a": 2.2, "at 6° from b": 2.24}, "birefringence_at_long_wavelengths": 0.069, "birefringence_at_589_nm": 0.081, "abbe_number": 23, "onset_of_direct_absorption_at_1_per_μm_eV": 4.05, "onset_above_band_gap_eV": 0.2, "onset_of_direct_absorption_at_10_per_μm_eV": 4.49, "direct_absorption_at_589_nm_per_μm": 0, "efficiency_of_an_ideal_solar_cell_0.5_μm_thick_by_direct_absorption_percent": 0.0}, "ground_state": {"method": "r²SCAN", "program": "dft", "energy_above_hull_meV_per_atom": 0, "magnetic_order": "none"}, "notes_on_the_results": {"notes": ["Every transition is moved up by 0.84 eV, which makes the least direct gap 4.03 eV, as in HSE06. The band gap in HSE06 is 3.85 eV, and without phonons nothing is absorbed between the two.", "The transition across r²SCAN's least direct gap, at a point near k = (0, 0.4, 0.25), is weak: its Kane energy 2|p|²/m is 0.63 eV, as a mean over polarisations. That is summed over the 2 transitions within about 0.03 eV of the lowest. The first transition at that point whose mean Kane energy is 1 eV or more lies 0.73 eV higher.", "Some polarisation reaches 1 per μm at 4.03 eV, and at 4.28 eV all of them do, a spread of 0.25 eV. The first polarisation lies nearly perpendicular to the bc plane and the last at 16° from c, 89° apart.", "Up to 11 eV, the mean ε₂, smoothed by 0.1 eV, has a peak of 6.7 at 6.5 eV.", "Spin–orbit coupling, which is left out, narrows the least direct gap by 0.14 eV, and may move the onsets by as much.", "The remaining notes are on the crystal's structure and ground state.", "The ground state's band edges weren't searched for again with spin–orbit coupling, so its gap with that may be too wide."]}, "run_times": {"this_property": ["HSE06 single point with band energies (36 atoms, 24 k-points, bands at 5 k-points): 55 s on 32 vCPUs (AMD EPYC).", "r²SCAN single point with independent-particle optics (36 atoms, 36 k-points, 18-point k-mesh for the optics, 292 bands, k·p interpolation between the k-points): 63 s on 16 vCPUs (AMD EPYC).", "r²SCAN single point with independent-particle optics (36 atoms, 36 k-points, 1 k-point for the optics, 78 empty bands): 34 s on 16 vCPUs (AMD EPYC).", "Together these used 55 vCPU-minutes."]}}